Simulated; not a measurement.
{"formula": "KCoTeO6", "space_group": "P312", "property": "Bader charges", "method": {"name": "r²SCAN+U (U = 2.3 eV on Co), with Bader's analysis of the density", "program": "our DFT code", "known_error": "In our tests on over 100 crystals, our DFT code's and VASP's mean charges of an element differed by 0.01 e in the median, and by about 0.3 e at most, in perchlorates, where our DFT code's match a calculation with all the electrons."}, "notes": ["A Bader charge is not an oxidation state: in a salt it's usually smaller, and in an alloy it also counts how the atoms share the space.", "Our own script averages the atoms' charges, and gives any maximum of the density on a bond between two like atoms of a non-metal or metalloid to those atoms.", "The values leave out spin–orbit coupling.", "The remaining notes are on the crystal's structure and ground state.", "In our tests on oxides, the gap in r²SCAN with a U missed measured ones by 0.5 eV on average, and was about as often too wide as too narrow.", "r²SCAN+U can choose the wrong magnetic order, or give one to a crystal that really has none."], "caution": "The crystal's structure or ground state is in some doubt; see the notes after the results.", "structure": {"cell": {"a": 5.026, "c": 6.01}, "sites": [["K", "1a", 0, 0, 0], ["Co", "1d", "1/3", "2/3", 0.5], ["Te", "1f", "2/3", "1/3", 0.5], ["O", "6l", 0.0113, 0.3931, 0.3213]], "relaxed_in": "r²SCAN+U (U = 2.3 eV on Co)", "starting_structure": "a calculated one from the Alexandria database"}, "values": {"mean_charges_e": {"K": 0.9, "Co": 1.78, "Te": 3.38, "O": -1.01}, "mean_basin_volumes_Å3": {"K": 20.6, "Co": 6.5, "Te": 8.8, "O": 15.3}}, "ground_state": {"method": "r²SCAN+U", "program": "our DFT code", "energy_above_hull_meV_per_atom": 103, "magnetic_order": "ferromagnetic", "kind_of_order_is_decided_in_this_method": false}, "notes_on_the_results": {"notes": ["The basins leave out 3% of the cell, where the density is under 0.001 electrons per bohr³.", "The remaining notes are on the crystal's structure and ground state.", "The magnetic order is undecided, since the lowest states are too close to rank with confidence.", "The gap depends on the order: in r²SCAN+U and on the same k-points, another state, with opposed spins and no net moment, has a gap that is 0.07 eV wider."]}, "run_times": {"this_property": ["Our DFT code, r²SCAN+U single point with Bader charges (9 atoms, 294 k-points, spin-polarised): 53 s on 4 vCPUs (Intel Xeon)."]}}